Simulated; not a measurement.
{"formula": "Ba2CuO2Cl", "space_group": "R-3m", "property": "spin–orbit splittings at the band edges", "method": {"name": "r²SCAN with spin–orbit coupling", "program": "dft", "known_error": "In our tests on 11 semiconductors with no atom heavier than tellurium, r²SCAN's split-off energies were typically 5% under the measured ones (in Carrier and Wei, arXiv:cond-mat/0403409), while its gaps are usually too narrow, and its spin splittings have had only one test against measurement (Sakano et al., arXiv:1205.3005)."}, "notes": ["The bands, and so the gap, were made self-consistent with spin–orbit coupling, with no atom moved.", "The crystal has an inversion, which with time reversal keeps every level twofold, so no band's spins are split.", "Coordinates of k are in the reciprocal axes of the conventional cell.", "The remaining notes are on the crystal's structure and ground state.", "r²SCAN puts Cu's and Ag's filled d levels too high, so such a compound's gap is typically 0.8 to 1.5 eV too narrow, and can close."], "values": {"r²SCAN_gap_without_the_coupling_eV": 2.59, "r²SCAN_gap_with_the_coupling_eV": 2.58, "valence_top_at": "zone-boundary point k = (0.5, 0, 0.5)", "conduction_bottom_at": "zone-boundary point k = (0.5, 0, 0.5)", "valence_spin_splitting_meV": 0, "valence_spin_splitting_coefficient_α_eV_Å": 0, "conduction_spin_splitting_meV": 0, "conduction_spin_splitting_coefficient_α_eV_Å": 0}, "structure": {"cell": {"a": 4.282, "c": 28.382}, "sites": [["Ba", "6c", 0, 0, 0.2456], ["Cu", "3a", 0, 0, 0], ["O", "6c", 0, 0, 0.063], ["Cl", "3b", 0, 0, 0.5]], "relaxed_in": "r²SCAN", "starting_structure": "a measured one from the Crystallography Open Database"}, "ground_state": {"method": "r²SCAN", "program": "dft", "energy_above_hull_meV_per_atom": 0, "magnetic_order": "none"}, "notes_on_the_results": {"notes": ["Without the coupling, neither edge is a threefold level that lies clear of the other bands, so no split-off energy is given."]}, "run_times": {"this_property": ["r²SCAN+SOC single point with band energies (6 atoms, 81 k-points, with a search for the band edges over many further k-points): 13 s on 16 vCPUs (AMD EPYC)."]}}